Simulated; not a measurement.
{"formula": "Mg4Ir2SnSi", "space_group": "P-6m2", "property": "Mössbauer parameters", "of": {"nucleus": "193Ir"}, "method": {"name": "r²SCAN", "program": "dft", "known_error": "These runs use's own PAW data, which differ from the ground state's."}, "notes": ["Spin–orbit coupling is left out, which can move the gradients at and beside Ir and Sn. In our tests it moved some heavy elements' by next to nothing, and Bi's in Bi₂Se₃ by over half.", "The line was fitted to shifts from −2.26 to +0.26 mm/s, so one outside that range may be further off."], "caution": "Some of these results are doubtful; see the notes after them.", "structure": {"cell": {"a": 4.368, "c": 8.705}, "sites": [["Mg", "2g", 0, 0, 0.335], ["Mg", "2h", "1/3", "2/3", 0.1761], ["Ir", "1a", 0, 0, 0], ["Ir", "1d", "1/3", "2/3", 0.5], ["Sn", "1e", "2/3", "1/3", 0], ["Si", "1f", "2/3", "1/3", 0.5]], "relaxed_in": "r²SCAN", "starting_structure": "a calculated one from the Open Quantum Materials Database"}, "values": {"sites": {"Ir1": {"isomer_shift_mm_per_s": 0.24, "quadrupole_splitting_mm_per_s": -1.15, "Vzz_1e21_V_per_m2": -7.47, "asymmetry": 0, "Vzz_axis": "along c"}, "Ir2": {"isomer_shift_mm_per_s": 0.32, "quadrupole_splitting_mm_per_s": -1.18, "Vzz_1e21_V_per_m2": -7.67, "asymmetry": 0, "Vzz_axis": "along c (towards a neighbouring Mg)"}}, "mean_isomer_shift_mm_per_s": 0.28}, "ground_state": {"method": "r²SCAN", "program": "dft", "energy_above_hull_meV_per_atom": 64, "magnetic_order": "none"}, "notes_on_the_results": {"notes": ["The parameters are for atoms at rest. Velocities are for the γ ray of 73 keV. The splitting has the sign of eQVzz, for the ground level's tabulated quadrupole moment Q of +751 mb (Stone, IAEA, INDC(NDS)-0833, 2021). A site's number counts its element's sites in the structure's order.", "At Ir2, a coarser mesh of k-points changes the quadrupole splitting by 0.23 mm/s.", "By Löwdin's projections in the DFT code, Ir1's d orbitals hold 8.53 electrons, and dxy + dx²−y² − (dxz + dyz)/2 − dz² is −0.11, with z along the axis of Vzz; Ir2's d orbitals hold 8.45 electrons, and dxy + dx²−y² − (dxz + dyz)/2 − dz² is −0.14, with z along the axis of Vzz. These counts move charge from anions to cations, so they compare only between sites with like neighbours, and to about 0.03 electron. A positive imbalance makes Vzz more positive, but uneven p orbitals, which aren't counted, often outweigh it.", "The isomer shift is against Ir metal, from the density at the nucleus by a straight line that is fitted to the measured shifts of 7 sites. So few sites make the known error itself unsure, and five of them are complex ions, which we calculated in salts of our own choice."]}, "run_times": {"this_property": ["r²SCAN single point with electric field gradients (8 atoms, 3,610 k-points): 2.5 min on 4 vCPUs (Intel Xeon).", "r²SCAN single point with electric field gradients on a coarser k-mesh as a check (8 atoms, 1,800 k-points): 42 s on 4 vCPUs (Intel Xeon).", "r²SCAN single point (8 atoms, 726 k-points): 21 s on 4 vCPUs (AMD EPYC).", "Together these used 14 vCPU-minutes."]}}